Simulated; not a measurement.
{"formula": "Ba7Sb4O", "space_group": "C2/m", "property": "relaxed structure and formation energy", "method": {"name": "r²SCAN+rVV10", "program": "dft"}, "notes": ["A learned potential took the relaxation's first steps, and DFT finished it. No distortion of lower symmetry was looked for, except any that an order of spins or orbitals brings, so the crystal may be unstable against one.", "The values with spin–orbit coupling rest on a further run, with no atom moved. All the others leave it out.", "The hull is built from a list of measured and predicted phases of these elements, in the same method. Most of those were relaxed by a learned potential and then loosely by DFT, which in a few left the potential's cell as it was.", "A label such as Ba1 counts that element's sites, in the structure's order.", "The formation energy is relative to bcc Ba, rhombohedral Sb and O₂ molecules.", "Our list of phases has no other structure of this formula, so none was compared.", "The gap in r²SCAN+rVV10 is typically 20 to 30% too narrow, by our tests."], "values": {"formation_energy_eV_per_atom": -1.494, "energy_above_hull_meV_per_atom": 106, "cohesive_energy_eV_per_atom": 3.96, "band_gap_eV": 1.21, "gap_is_direct": false, "least_direct_gap_eV": 1.39, "density_g_per_cm3": 4.83, "volume_Å3_per_atom": 41.98, "magnetic_order": "none", "formation_energy_with_spin_orbit_eV_per_atom": -1.496, "band_gap_with_spin_orbit_eV": 1.17, "least_direct_gap_with_spin_orbit_eV": 1.34, "dimensions_of_bonding": 3, "is_polar": false, "nearest_neighbours_Å": {"Ba–O": 2.41, "Ba–Sb": 3.34}, "neighbours": {"Ba1": "2 O at 2.87 Å (180° apart) and 4 Sb (2 at 3.58 and 2 at 3.71 Å)", "Ba2": "5 Sb at 3.47 to 3.83 Å and 5 Ba (1 at 4.15, 2 at 4.18 and 2 at 4.43 Å)", "Ba3": "4 Sb (1 at 3.34, 2 at 3.44 and 1 at 3.61 Å) and 6 Ba at 3.99 to 4.43 Å", "Ba4": "1 O at 2.41 Å, 5 Sb (2 at 3.63, 2 at 3.82 and 1 at 4.16 Å) and 5 Ba (2 at 3.75, 1 at 4.15 and 2 at 4.18 Å)", "Sb1": "8 Ba at 3.44 to 3.83 Å [cube]", "Sb2": "8 Ba (7 at 3.34 to 3.63 and 1 at 4.16 Å)", "O": "4 Ba (2 at 2.41 and 2 at 2.87 Å, the nearest two 180° apart) [OBa₄ square, uneven bonds]"}, "lowest_mixture_of_other_formulas": [{"formula": "Ba4Sb2O", "space_group": "I4mm", "share_of_atoms": 0.583, "formation_energy_eV_per_atom": -1.814, "structure_is_by_analogy": true}, {"formula": "Ba3Sb2", "space_group": "Pnma", "share_of_atoms": 0.417, "formation_energy_eV_per_atom": -1.299, "structure_is_from": "our own calculations"}], "energy_above_that_mixture_meV_per_atom": 106}, "structure": {"cell": {"a": 18.026, "b": 5.741, "c": 12.32, "beta": 127.79}, "sites": [["Ba", "2a", 0, 0, 0], ["Ba", "4i", 0.1411, 0, 0.5372], ["Ba", "4i", 0.2906, 0, 0.1388], ["Ba", "4i", 0.4304, 0, 0.7596], ["Sb", "4i", 0.0808, 0, 0.7863], ["Sb", "4i", 0.2219, 0, 0.3361], ["O", "2b", 0, 0.5, 0]], "relaxed_in": "r²SCAN+rVV10", "before_relaxation": {"source": "a calculated one from the Alexandria database", "space_group": "C2/m", "cell": {"a": 18.292, "b": 5.783, "c": 12.625, "beta": 128.16}, "sites": [["Ba", "2a", 0, 0, 0], ["Ba", "4i", 0.1409, 0, 0.5342], ["Ba", "4i", 0.2892, 0, 0.1422], ["Ba", "4i", 0.4322, 0, 0.7607], ["Sb", "4i", 0.0818, 0, 0.7878], ["Sb", "4i", 0.2213, 0, 0.3371], ["O", "2b", 0, 0.5, 0]]}}, "notes_on_the_results": {"notes": ["No moments survive from a start with parallel spins.", "The band gap is indirect, from a point near k = (0.2, 0.2, −0.2) to a point near k = (1, 0.2, 0). The least direct gap lies at a point near k = (0.83, 0.28, −0.61). Here k is in the reciprocal axes of the conventional cell."], "on_the_method": {"known_error": "On compounds with a large volume per atom in our tests, it missed measured formation enthalpies by 0.06 eV per atom and volumes by 1.7% on average. Its competing phases and elements may have used any of our builds. Put on one zero, their energies agreed within 0.13 meV per atom in nine of ten, but about one magnetic run in fifty ended in another state."}}, "run_times": {"relaxation_and_ground_state": ["The learned potential PET-MAD, first guess at the structure, which DFT may not use (12 atoms): 14 s on 4 vCPUs (AMD EPYC).", "r²SCAN+rVV10 single point, 2 runs (12 atoms, 24 k-points): 13 s and 18 s (spin-polarised) on 4 vCPUs (AMD EPYC).", "r²SCAN+rVV10 relaxation, 2 runs (12 atoms): 11 s (81 k-points, 2 steps) and 14 s (24 k-points, 8 steps) on 16 vCPUs (AMD EPYC).", "r²SCAN+rVV10 single point with band energies, 3 runs (12 atoms, 24 k-points): from 9 s (bands at 30 k-points) to 13 s (bands at 66 k-points) on 16 vCPUs (AMD EPYC), summing to 33 s.", "r²SCAN+rVV10+SOC single point with band energies (12 atoms, 24 k-points, bands at 13 k-points): 20 s on 16 vCPUs (AMD EPYC).", "Together these used 24 vCPU-minutes."]}}